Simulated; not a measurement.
{"formula": "Rb2OsF8", "space_group": "Imm2", "property": "refractive index and optical absorption", "method": {"name": "r²SCAN with spin–orbit coupling, by independent particles, with the shift that would give HSE06's gap without the coupling, and without excitons, local fields or phonons", "program": "dft"}, "notes": ["Each transition is smeared by 0.1 eV, which limits how well an onset is placed.", "If this gap lies between the filled and the empty d levels of Os, excitations within that shell can absorb light far below it.", "The onsets share the error of HSE06's gap. In our tests on 13 compounds of Ru, Rh or Os without moments, to which it gave under 2.3 eV, HSE06's gap was always wider than the measured one, by 0.35 eV on average.", "The remaining notes are on the crystal's structure and ground state.", "The gap of a halide in r²SCAN is typically 25 to 35% too narrow, by our tests.", "With spin–orbit coupling a gap in r²SCAN is usually too narrow, so it needn't be nearer the real one than the gap without."], "caution": "Some of these results are doubtful; see the notes after them.", "structure": {"cell": {"a": 6.006, "b": 11.999, "c": 5.142}, "sites": [["Rb", "4d", 0, 0.3247, 0], ["Os", "2a", 0, 0, 0.1041], ["F", "4c", 0.2727, 0, 0.2979], ["F", "4d", 0, 0.1372, 0.3111], ["F", "8e", 0.1942, 0.0988, 0.9093]], "relaxed_in": "r²SCAN", "starting_structure": "a guess, made by putting other elements into another crystal's structure, and relaxing or resizing it with learned potentials"}, "values": {"refractive_index_at_long_wavelengths": 1.56, "electronic_permittivity": 2.44, "refractive_index_at_589_nm": 1.58, "refractive_index_at_589_nm_by_polarisation": {"along a": 1.59, "along b": 1.59, "along c": 1.55}, "birefringence_at_long_wavelengths": 0.04, "birefringence_at_589_nm": 0.042, "abbe_number": 46, "onset_of_direct_absorption_at_1_per_μm_eV": 5.6, "onset_above_band_gap_eV": 2.66, "onset_of_direct_absorption_at_10_per_μm_eV": 6.99, "direct_absorption_at_589_nm_per_μm": 0, "efficiency_of_an_ideal_solar_cell_0.5_μm_thick_by_direct_absorption_percent": 0.4}, "ground_state": {"method": "r²SCAN", "program": "dft", "energy_above_hull_meV_per_atom": 2, "magnetic_order": "none"}, "notes_on_the_results": {"notes": ["The shift to HSE06's gap, of 1.62 eV, is probably set by d or f levels. It would then be false for the other transitions, and this spectrum far from the real one.", "Every transition is moved up by 1.62 eV, which without the coupling would make the least direct gap 3.31 eV, as in HSE06. The coupling narrows r²SCAN's least direct gap by 0.34 eV, to 1.35 eV, which the shift makes 2.97 eV. It narrows r²SCAN's band gap by 0.29 eV, and the same change turns the 3.24 eV in HSE06 into 2.95 eV.", "Direct absorption that is under 1 per μm, but can still matter in a thick piece, begins at the least direct gap of 2.97 eV.", "Some polarisation reaches 1 per μm at 5.56 eV, but from 6.20 to 6.39 eV none does, and only at 6.72 eV do they all. By axis, it is first reached at 5.94 eV along a, 6.72 eV along b and 5.56 eV along c. In between, the strongest absorption falls back to 0.44 per μm, at 6.35 eV.", "Up to 10 eV, the mean ε₂, smoothed by 0.1 eV, has 5 peaks, of which the lowest in energy and the most prominent are 0.18 at 5.8 eV, 2.9 at 7.2 eV, 3.4 at 8.4 eV and 3.8 at 9.0 eV.", "Sunlight (AM1.5G) offers 2.2 mA/cm² above the band gap of 2.95 eV, of which a film 500 nm thick on a mirror, with no reflection at its front, absorbs 0.2. With only the radiative loss of a perfect absorber with that gap, a film's efficiency would be 0.4%. That is as uncertain as the absorption near the edge.", "Without the coupling, by the same functional and shift, absorption would reach 1 per μm at 5.98 eV, which is 2.74 eV above its band gap of 3.24 eV; the spread between polarisations would be 0.49 eV; the index at 589 nm would be 1.58; the Abbe number would be 48.4; a film's efficiency would be 0.2%.", "The shift exceeds the unshifted direct gap with the coupling, so the strength of the absorption near the edge is uncertain.", "A weaker band lies below the main absorption, and the onset at 1 per μm may be either's."], "on_the_method": {"known_error": "In our test on pyrite, in which so large a shift was set by d levels, this method put the edge of absorption over 1 eV too high."}}, "run_times": {"this_property": ["r²SCAN single point (11 atoms, 48 k-points): 13 s on 4 vCPUs (Intel Xeon).", "HSE06 single point with band energies (11 atoms, 48 k-points, bands at 3 k-points): 15 s on 16 vCPUs (AMD EPYC).", "r²SCAN+SOC single point with band energies (11 atoms, 48 k-points, with a search for the band edges over many further k-points): 14 s on 16 vCPUs (Intel Xeon).", "r²SCAN+SOC single point with independent-particle optics (11 atoms, 75 k-points, 4,800-point k-mesh for the optics, 176 bands): 12 min on 16 vCPUs (Intel Xeon).", "r²SCAN single point with independent-particle optics (11 atoms, 75 k-points, 4,800-point k-mesh for the optics, 88 bands): 71 s on 16 vCPUs (AMD EPYC).", "r²SCAN single point with independent-particle optics (11 atoms, 96 k-points, 48-point k-mesh for the optics, 88 bands, k·p interpolation between the k-points): 60 s on 4 vCPUs (Intel Xeon).", "Together these used 3.8 vCPU-hours."]}}